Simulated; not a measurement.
{"material": "amorphous Si₅₂Ge₃₄Al₁₄ oxide", "nominal_atomic_percent": {"Al": 4.78, "Ge": 11.6, "O": 65.87, "Si": 17.75}, "how_its_cells_were_made": "The learned potential PET-MAD-S 1.6 cooled 6 melts of about 100 atoms (starting temperature 3900 to 4400 K) at 86 to 96 K/ps, with its pressure corrected to DFT's, to 45% of their starting temperature, and then to 300 K in a few ps. VASP, in r²SCAN+rVV10 without spin, then relaxed each glass's atoms and volume at 0 K. Springs kept the hot anions from pairing. So fast a quench leaves more disorder than a real glass has, and the composition may really crystallise or unmix.", "cells": 6, "density": {"method": "The volume that VASP's r²SCAN+rVV10 gave after the learned potential's quench.", "known_error": "It was 4% from the measured density (root mean square) in 45 oxide glasses and dense films.", "g_per_cm3": 2.89}, "thermal_conductivity": {"method": "Calculated by the harmonic theory of Allen and Feldman, in r²SCAN+rVV10 without spin, by our plane-wave PAW DFT code. That relaxed each cell's atoms again at its volume, to 0.003 eV/Å, and found its force constants by perturbation theory, at 500 eV and Γ. They were interpolated to 4×4×4 wavevectors, with the long-ranged forces of the Born charges. A mode's diffusivity sums its couplings to the others by the heat flux, and we gave that sum's delta function a Gaussian's standard deviation of 1.4 meV, which is four spacings of the lower half of the modes. The modes have Bose–Einstein statistics, and the structure is frozen at every temperature. Anharmonicity, the long free paths of sound waves, any electrons' heat and a film's interfaces are left out.", "known_error": "It usually reads low, and it failed its check on films. For about 55 bulk oxide glasses at room temperature, it gave a median 0.8 of the measured value, and 0.65 to 1.1 for eight in ten. About a quarter of those were measured as diffusivities, which we multiplied by our own heat capacities. For 19 oxide and nitride films the median was 0.8 too, but that range was 0.5 to 1.6, and it predicted the changes between one laboratory's films no better than assuming none. In–Zn and In–Ga–Zn oxides read 0.45 to 0.75, and no oxide of Hf or Zr could be checked. Other temperatures are nearly unchecked, and the cold values can be much lower still, as Si₃N₄'s was at 100 K.", "numerical_tests": "In tests on three to fourteen oxide cells each, other k-points, a higher cutoff or HSE06 moved the value at 300 K by under 2%. Twice the atoms moved Al₂O₃'s by 2%, and SiO₂'s by −1 ± 8%. VASP's force constants, with our own sum, agreed within 3% in two cells.", "at_300_k_w_per_m_k": 0.736, "its_standard_error_over_the_cells": 0.02, "by_cell_at_300_k_w_per_m_k": {"1": 0.827, "2": 0.696, "3": 0.74, "4": 0.696, "5": 0.752, "6": 0.706}, "thermal_diffusivity_at_300_k_mm2_per_s": 0.407, "by_temperature_w_per_m_k": {"100 K": 0.413, "150 K": 0.547, "200 K": 0.632, "250 K": 0.692, "300 K": 0.736, "400 K": 0.796, "500 K": 0.834, "600 K": 0.859}}, "minimum_thermal_conductivity": {"method": "Cahill and Pohl's formula, for comparison, with the speeds of sound from Voigt's averages of VASP's r²SCAN+rVV10 elastic constants. For those a learned potential proposed how the ions follow a strain.", "known_error": "For about 75 oxides and nitrides, the value at 300 K was a median 1.0 times the measured one, and 0.7 to 1.6 for eight in ten. Such cells' Young's moduli average about a fifth under the measured ones, so the speeds are probably a tenth low.", "longitudinal_and_transverse_speeds_km_per_s": [5.05, 3.01], "at_300_k_w_per_m_k": 0.93, "at_high_temperature_w_per_m_k": 1.0}, "thermodynamics": {"method": "Our harmonic sums over the same r²SCAN+rVV10 modes of our DFT code, at constant volume.", "known_error": "They weren't checked against measurements. They leave out anharmonicity, expansion, the glass transition and the configurational entropy.", "heat_capacity_j_per_g_k": {"100 K": 0.243, "150 K": 0.369, "200 K": 0.472, "250 K": 0.558, "300 K": 0.628, "400 K": 0.732, "500 K": 0.801, "600 K": 0.847}, "vibrational_entropy_at_300_k_j_per_k_and_mole_of_atoms": 15.9, "zero_point_energy_mev_per_atom": 94.1}, "vibrations": {"method": "Our sums over the same harmonic r²SCAN+rVV10 modes and Allen–Feldman diffusivities of our DFT code, with the cells pooled. A participation ratio is 1 where all atoms share a mode's energy equally.", "known_error": "They weren't checked against measurements. In four cells of various glasses, VASP's wavenumbers agreed within about 5 cm⁻¹ (root mean square). So small a cell describes the lowest band poorly, and overstates a localised mode's participation ratio.", "columns": ["per cent of the modes", "their mean diffusivity in mm²/s", "per cent of the conductivity at 300 K", "their mean participation ratio at Γ", "per cent of the infrared intensity at Γ, by the Born charges of every cell"], "by_wavenumber_per_cm": {"0 to 100": [7.3, 0.809, 22.5, 0.43, 0.2], "100 to 200": [13.7, 0.608, 30.8, 0.45, 1.0], "200 to 300": [14.4, 0.449, 22.3, 0.44, 4.2], "300 to 400": [12.6, 0.294, 11.4, 0.41, 5.9], "400 to 500": [9.5, 0.193, 4.9, 0.37, 6.3], "500 to 600": [6.6, 0.17, 2.5, 0.26, 5.1], "600 to 700": [7.0, 0.145, 1.9, 0.22, 5.2], "700 to 800": [6.1, 0.128, 1.1, 0.2, 7.7], "800 to 900": [4.8, 0.091, 0.5, 0.1, 10.0], "900 to 1000": [5.6, 0.123, 0.6, 0.11, 21.1], "1000 to 1100": [7.0, 0.2, 0.9, 0.16, 21.3], "1100 to 1200": [4.8, 0.223, 0.5, 0.13, 10.5], "1200 to 1300": [0.7, 0.114, 0.0, 0.04, 1.3]}}, "dielectric_response": {"method": "Perturbation theory in r²SCAN+rVV10 by our DFT code, on a shifted 2×2×2 mesh, with the ions' part from the harmonic modes at Γ. One soft mode can dominate that part in a cell, so these are medians over every cell.", "known_error": "These weren't themselves checked against measurements. In 356 oxide cells both constants were a median 2% above those of a method in VASP, whose static constant erred by about 25% against measured oxides. That one was 1.6 to 1.8 times too high for five of nine films with much La or Zr, and only 0.4 to 0.6 of the four highest measured constants, those of Nb₂O₅, SrTa₂O₆, LaLuO₃ and a bismuth borate.", "electronic_dielectric_constant": 2.42, "static_dielectric_constant": 5.15, "mean_born_charges_e": {"Al": 2.72, "Ge": 3.24, "O": -1.64, "Si": 3.24}}, "run_times": ["r²SCAN+rVV10 relaxation, perturbation theory with a field and Allen–Feldman sums in our DFT code, 6 runs (99 to 102 atoms): 499 to 607 s each on 16 vCPUs (AMD EPYC)."]}